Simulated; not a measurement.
{"formula": "YbH2", "space_group": "Fm-3m", "property": "phonon-limited electrical resistivity", "method": {"name": "An attempt at harmonic phonons and their coupling to the electrons by linear response in r²SCAN, without spin–orbit coupling, and then at the Boltzmann equation, whose result our own script scales to the converged plasma energy", "program": "dft", "known_error": "In our tests it gave 0.35 to 1.6 times the measured resistivities of 37 compounds, and typically 0.85 times, but no crystal in those tests has f electrons among its bands."}, "notes": ["The remaining notes are on the crystal's structure and ground state.", "r²SCAN binds trivalent Yb too weakly, by about 0.6 eV for each Yb atom beyond its usual error, and divalent YbCl₂ by 0.4, in our tests against measurement. It also puts Yb's filled 4f levels too high, which narrows the gap of a compound of divalent Yb or closes it."], "caution": "Some of these results are doubtful; see the notes after them.", "structure": {"cell": {"a": 5.217}, "sites": [["Yb", "4a", 0, 0, 0], ["H", "8c", 0.25, 0.25, 0.25]], "relaxed_in": "r²SCAN", "starting_structure": "a calculated one from the Materials Project"}, "values": {"resistivity_300K_microohm_cm": null}, "ground_state": {"method": "r²SCAN", "program": "dft", "energy_above_hull_meV_per_atom": 0, "magnetic_order": "antiferromagnetic", "kind_of_order_is_decided_in_this_method": false}, "notes_on_the_results": {"notes": ["No value is given. The ground state has moments, which a run in PBEsol didn't keep, and this calculation is of the crystal without them.", "The run's numbers follow all the same. They may be far off.", "The DFT code relaxed the crystal again in r²SCAN, where its volume is 0.5% larger. Linear response gave its harmonic phonons and their coupling to the electrons, on a mesh that stands for a supercell 15 Å wide. The electrons' smearing of 0.4 eV, with which the phonons were calculated, can hide a weak charge-density wave. For the sums over the Fermi surface, the phonons and their coupling were interpolated onto a much denser mesh.", "By the Boltzmann equation, phonons give a perfect crystal 9.38 μΩ cm at 300 K.", "Carriers, in r²SCAN: a plasma energy of 2.75 eV, 0.51 states per eV per atom at the Fermi level, and a root mean square speed of 0.26 × 10⁶ m/s. The density of states is averaged over much less than 0.1 eV, and a mean over that range differs from it.", "Scattering: λ = 0.10, and λ_tr = 0.15 with each collision counted by how much it turns the current. Half of λ_tr comes from phonons under 97.1 meV. The lifetime, by Drude's formula, is 68.8 fs.", "In μΩ cm, the resistivity is 1207 λ_tr over the square of the plasma energy in eV, times 0.52 for how fully 300 K excites the phonons, and times 0.75 for the rest: the current favours the states that scatter least, and the bands change within kT of the Fermi level. With only the temperature and the phonons' excitation changed, as in Ziman's formula, it rises by 0.612% per K at 300 K, and falls to 1.18 μΩ cm at 77 K, where that formula errs high. Half of the resistivity at 77 K comes from phonons under 11.0 meV.", "The mean free path, weighted by the current, is 22.7 nm. A square wire 8 nm wide along an edge of the cubic cell would have 26.9 μΩ cm, if its walls scatter every electron diffusely. Wires in other directions may differ: in our two tests on cubic metals, they gave up to 7% more in NiAl, and about twice as much in ReO₃.", "By Drude's formula, the resistivity is scaled from the plasma energy on the Fermi surface's mesh to the converged one. The mean free path isn't scaled, and its change with the mesh isn't given. With an eighth of the points on the mesh for the Fermi surface, the resistivity comes out within 1%, and the wire's differs by under 1%. The full mesh's density of states is within 3% of the converged one. The phonons' own mesh wasn't refined.", "r²SCAN treats the f electrons of Yb as ordinary band electrons, which is wrong where they are nearly localised. Their repulsion, which is left out, makes them heavier and scatters the carriers, so the real resistivity may be several times higher. Semilocal functionals put Yb's filled 4f levels too high, which makes metals of some of its compounds that are really insulators, and this may be one. Spin–orbit coupling is left out, which may matter with Yb.", "The remaining notes are on the crystal's structure and ground state.", "The magnetic order is undecided, since the lowest states are too close to rank with confidence. DFT often gives a metal weak moments that the real one lacks, so this one's may not be real.", "Spin–orbit coupling takes the ground state's density of states at the Fermi level from 1.13 to 1.55 per eV per atom. So large a change may come from a sharp peak, and is then unreliable."]}, "run_times": {"this_property": ["r²SCAN single point (3 atoms, 6×6×6 k-mesh): 3 s on 4 vCPUs (Intel Xeon).", "r²SCAN relaxation, 2 runs (3 atoms): 5 s (18×18×18 k-mesh, 2 steps) and 6 s (1,024 k-points, 5 steps) on 4 vCPUs (Intel Xeon).", "r²SCAN DFPT electron–phonon coupling with its ground state, Boltzmann resistivity and Eliashberg equations (3 atoms, 12×12×12 k-mesh, 4×4×4 q-mesh, 32×32×32 fine k- and q-mesh): 11 min on 16 vCPUs (Intel Xeon).", "Together these used 3.0 vCPU-hours."]}}